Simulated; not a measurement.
{"formula": "Hf3PtAu2Zn3", "space_group": "P-62m", "property": "orbital make-up of the electronic states", "method": {"name": "r²SCAN, with Löwdin's projections of the states", "program": "our DFT code", "known_error": "In our tests on 61 crystals, our DFT code and VASP agreed within 0.05 eV on a centre and 1 point on a share nine times in ten, but another choice of orbitals often changes a share by 10 to 60% of itself, and typically moves a centre by 0.1 eV, or by 0.3 for an early metal's d and 0.7 for a metal's p."}, "notes": ["Our DFT code projects the states on free atoms' orbitals, made orthogonal by Löwdin's method, and our own script averages over energy, so counts and shares are approximate.", "A shell's centre is the mean energy of the middle 80% of its filled states, over all its element's atoms, and its marks are the means around their 10% and 90% points. Its count includes its share of the bonds, so a formally empty shell has one too.", "In our tests against measurement (in arXiv:1505.05245 and arXiv:2007.11150), r²SCAN put the d states of Zn and Cd 1.6 to 3.2 eV too high.", "Energies are from the Fermi level, and states are counted down to −12 eV, or −17 for Hf 5d and Zn 3d. A shell may have gaps between its marks, so its centre is a mean and needn't be a level. Weight in a distant band can pull a mark far out, and the centre too.", "Densities of states are of both spins, and are converged to about 5%, except beside narrow peaks and in dips. Those at the Fermi level are averaged over about 0.1 eV, so beside a steep edge they take in its tail.", "The rest of the states lies in shells that aren't named, such as most elements' outer s, or in no orbital, as between the atoms. Most metals' empty p shells aren't projected on, so their neighbours' counts and shares take in part of that weight.", "These states are calculated without spin–orbit coupling, which would split Au 5d, Hf 5d and Pt 5d."], "structure": {"cell": {"a": 7.099, "c": 3.63}, "sites": [["Hf", "3f", 0.3918, 0, 0], ["Pt", "1a", 0, 0, 0], ["Au", "2d", "1/3", "2/3", 0.5], ["Zn", "3g", 0.7379, 0, 0.5]], "relaxed_in": "r²SCAN", "starting_structure": "a calculated one from the Open Quantum Materials Database"}, "values": {"filled_shells": {"Hf 5d": {"electrons_per_atom": 3.3, "centre_eV": -2.62, "lower_mark_eV": -6.6, "upper_mark_eV": -0.3}, "Pt 5d": {"electrons_per_atom": 9.1, "centre_eV": -3.82, "lower_mark_eV": -5.8, "upper_mark_eV": -2.4}, "Au 5d": {"electrons_per_atom": 9.4, "centre_eV": -5.83, "lower_mark_eV": -7.1, "upper_mark_eV": -4.7}, "Zn 3d": {"electrons_per_atom": 9.9, "centre_eV": -7.35, "lower_mark_eV": -7.7, "upper_mark_eV": -6.4}}, "states_at_the_fermi_level_per_eV_per_atom": 0.57, "mean_states_per_eV_per_atom_in_ranges_from_the_fermi_level": {"−1.5 to 0 eV": 0.56, "−0.3 to 0 eV": 0.59, "0 to 0.3 eV": 0.52, "0 to 1.5 eV": 0.47}, "shares_at_the_fermi_level_percent": {"Hf 5d": 64, "Pt 5d": 4, "Au 5d": 4, "Zn 3d": 1, "the rest": 27}, "states_at_the_fermi_level_per_eV_per_atom_of_its_element": {"Hf 5d": 1.09, "Pt 5d": 0.19, "Au 5d": 0.093, "Zn 3d": 0.012}}, "ground_state": {"method": "r²SCAN", "program": "our DFT code", "energy_above_hull_meV_per_atom": 40, "magnetic_order": "none"}, "notes_on_the_results": {"notes": ["Within 1.5 eV of the Fermi level the density of states, per eV and atom and averaged over about 0.1 eV, is highest (1.07) at the upper end of that range. Within 1.5 eV of the Fermi level it is lowest (0.31) at +1.10 eV."]}, "run_times": {"this_property": ["Our DFT code, r²SCAN single point with density of states (9 atoms, 360 k-points, 2,178-point k-mesh for the density of states): 29 s on 16 vCPUs (AMD EPYC)."]}}